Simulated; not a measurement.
{"formula": "LaCuZnFeO6", "space_group": "Pc", "property": "Bader charges", "method": {"name": "r²SCAN+U (U = 3 eV on Cu and 2.5 eV on Fe), with Bader's analysis of the density", "program": "our DFT code", "known_error": "In our tests on over 100 crystals, our DFT code's and VASP's mean charges of an element differed by 0.01 e in the median, and by about 0.3 e at most, in perchlorates, where our DFT code's match a calculation with all the electrons."}, "notes": ["Sites are numbered by element in the order of the structure's list, and are given only where an element's atoms differ by 0.05 e or more.", "A Bader charge is not an oxidation state: in a salt it's usually smaller, and in an alloy it also counts how the atoms share the space.", "Our own script averages the atoms' charges, and gives any maximum of the density on a bond between two like atoms of a non-metal or metalloid to those atoms.", "The remaining notes are on the crystal's structure and ground state.", "In our tests on oxides, the gap in r²SCAN with a U missed measured ones by 0.5 eV on average, and was about as often too wide as too narrow.", "r²SCAN+U can choose the wrong magnetic order, or give one to a crystal that really has none."], "structure": {"cell": {"a": 5.127, "b": 5.337, "c": 9.419, "beta": 120.23}, "sites": [["La", "2a", 0, 0.2229, 0], ["Cu", "2a", 0.2431, 0.2483, 0.7501], ["Zn", "2a", 0.4258, 0.2819, 0.4862], ["Fe", "2a", 0.7203, 0.2555, 0.2478], ["O", "2a", 0.0552, 0.4935, 0.8132], ["O", "2a", 0.0839, 0.0318, 0.3045], ["O", "2a", 0.4053, 0.489, 0.6789], ["O", "2a", 0.445, 0.0406, 0.6764], ["O", "2a", 0.5875, 0.2751, 0.0316], ["O", "2a", 0.7818, 0.241, 0.4563]], "relaxed_in": "r²SCAN+U (U = 3 eV on Cu and 2.5 eV on Fe)", "starting_structure": "a calculated one from the Alexandria database"}, "values": {"mean_charges_e": {"La": 2.18, "Cu": 1.26, "Zn": 1.37, "Fe": 1.93, "O": -1.12}, "charges_of_unlike_sites_e": {"O1": -1.15, "O2": -1.16, "O3": -1.09, "O4": -1.1, "O5": -1.09, "O6": -1.15}, "mean_basin_volumes_Å3": {"La": 17.0, "Cu": 8.6, "Zn": 9.8, "Fe": 6.9, "O": 11.5}}, "ground_state": {"method": "r²SCAN+U", "program": "our DFT code", "energy_above_hull_meV_per_atom": 155, "magnetic_order": "antiferromagnetic"}, "run_times": {"this_property": ["Our DFT code, r²SCAN+U single point with Bader charges (40 atoms, 200 k-points, spin-polarised): 3.7 min on 16 vCPUs (AMD EPYC)."]}}